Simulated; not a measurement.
{"formula": "V6CrFe", "space_group": "Cmmm", "property": "magnetic moments under pressure", "method": {"name": "r²SCAN, from cells of slightly less and more volume with the shape and atoms relaxed, at 0 K", "program": "dft", "known_error": "In our tests of r²SCAN on three strongly magnetic metals, the net moment's fall with pressure was within 12% of the measured one in two of them, but three times too small in YFe₂, and in 29 crystals whose d ln m/d ln V was 1 or more, another meta-GGA found no magnetic order in half, and typically differed by a factor of two in the rest."}, "notes": ["The remaining notes are on the crystal's structure and ground state.", "r²SCAN puts the magnetic metals Cr, Fe and Co too low in energy beside many of their compounds, so one that has been made can seem unstable, most of all where that element is among its competing phases.", "r²SCAN can give a metal moments that are too large, or that the real one lacks, and can choose the wrong order."], "values": {"log_moment_slope_with_log_volume": 5.43, "hydrostatic_bulk_modulus_GPa": 162}, "structure": {"cell": {"a": 5.859, "b": 8.082, "c": 4.293}, "sites": [["V", "4e", 0.25, 0.25, 0], ["V", "4h", 0.2503, 0, 0.5], ["V", "4j", 0, 0.2481, 0.5], ["Cr", "2a", 0, 0, 0], ["Fe", "2b", 0.5, 0, 0]], "relaxed_in": "r²SCAN", "starting_structure": "a calculated one from the Alexandria database"}, "ground_state": {"method": "r²SCAN", "program": "dft", "energy_above_hull_meV_per_atom": 20, "magnetic_order": "antiferromagnetic"}, "notes_on_the_results": {"notes": ["With 2% less and more volume (steps of 0.02 in ln V), and the shape and atoms relaxed, in the same magnetic order, the pressure changes by +3.38 and −3.10 GPa, which is a bulk modulus of 162 GPa. Each 1% of volume changes a by 0.34%, b by 0.24% and c by 0.42%.", "The integral of the spin density's size, which is 0.72 μB per atom, changes by −11.32% when squeezed and by +10.40% when stretched, so d ln m/d ln V is 5.43."]}, "run_times": {"this_property": ["r²SCAN relaxation in a fixed cell, 8 runs (16 atoms, 500 k-points, spin-polarised): from 40 s (1 step) to 2.2 min (3 steps) on 16 vCPUs (Intel Xeon), summing to 10 min."]}}